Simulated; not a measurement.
{"formula": "CaMnSnO4", "space_group": "Imma", "property": "dielectric response", "method": {"name": "r²SCAN+U (U = 1.7 eV on Mn) finite displacements for the vibrations and the Born charges, by forces and Berry phases, and HSE06 perturbation theory for the electronic permittivity, at 0 K, in its magnetic order", "program": "dft", "known_error": "In our tests of this method on magnetic insulators in which HSE06 gave a value, most of them with a U, the electronic permittivity was typically 5% from the measured one (12 crystals, whose mean errors reached 10%), and the static one typically 7% (15, many measured at room temperature, whose mean errors reached 21%)."}, "notes": ["Perturbation theory here doesn't take r²SCAN with spin, so the electronic permittivity is HSE06's, on the same structure.", "The indices and the reflectance, at normal incidence, hold well below the gap and above the vibrations, and the polarisability is by Clausius and Mossotti's relation. A single permittivity is a mean over directions, and the single index and the reflectance follow from the mean electronic permittivity. The principal indices are listed lowest first, and the birefringence is their spread.", "Tensors have x along a and y in the plane of a and b, and a Born tensor is that of the atom at its site's listed position, with a row for each direction of the field. An element's sites are numbered in the structure's order.", "The listed frequencies are harmonic, at Γ and transverse, with each degenerate set given once. Stability away from Γ wasn't calculated.", "The values leave out spin–orbit coupling.", "The remaining notes are on the crystal's structure and ground state.", "In our tests on oxides of divalent Mn or Ni, the gap in r²SCAN with a U was mostly too narrow, by up to 1.8 eV.", "r²SCAN+U can choose the wrong magnetic order, or give one to a crystal that really has none."], "caution": "Some of these results are doubtful; see the notes after them.", "structure": {"cell": {"a": 6.379, "b": 6.423, "c": 9.354}, "sites": [["Ca", "4e", 0, 0.25, 0.613], ["Mn", "4a", 0, 0, 0], ["Sn", "4c", 0.25, 0.25, 0.25], ["O", "8h", 0, 0.0333, 0.2446], ["O", "8i", 0.2288, 0.25, 0.0323]], "relaxed_in": "r²SCAN+U (U = 1.7 eV on Mn)", "starting_structure": "a calculated one from the Alexandria database"}, "values": {"static_permittivity": 10.1, "electronic_permittivity": 3.47, "ionic_permittivity": 6.64, "refractive_index": 1.86, "principal_refractive_indices": [1.822, 1.868, 1.895], "birefringence": 0.074, "reflectance_below_the_gap": 0.091, "electronic_polarisability_Å3_per_formula_unit": 10.3, "static_permittivity_tensor": [[10.2, 0, 0], [0, 10.2, 0], [0, 0, 9.89]], "electronic_permittivity_tensor": [[3.59, 0, 0], [0, 3.32, 0], [0, 0, 3.49]], "born_charges_e": [{"site": "Ca", "mean": 2.43, "tensor": [[2.3, 0, 0], [0, 2.5, 0], [0, 0, 2.48]]}, {"site": "Mn", "mean": 2.23, "tensor": [[2.05, 0, 0], [0, 2.46, 0.73], [0, 0.83, 2.17]]}, {"site": "Sn", "mean": 3.7, "tensor": [[4.54, 0, 0.44], [0, 2.85, 0], [0.38, 0, 3.72]]}, {"site": "O1", "mean": -2.12, "tensor": [[-2.31, 0, 0], [0, -2.1, 0.1], [0, 0.12, -1.95]]}, {"site": "O2", "mean": -2.06, "tensor": [[-2.13, 0, 0.05], [0, -1.81, 0], [0.07, 0, -2.24]]}], "infrared_active_frequencies_cm-1": [102, 115, 151, 162, 165, 167, 240, 276, 288, 290, 313, 346, 355, 366, 409, 441, 489, 534, 552, 608], "permittivity_that_each_adds": [0.03, 0.01, 0.01, 0.24, 0.0, 0.25, 0.9, 1.09, 0.51, 0.16, 0.01, 0.2, 1.94, 0.46, 0.07, 0.01, 0.41, 0.25, 0.02, 0.07], "other_optical_frequencies_cm-1": [116, 183, 184, 185, 192, 228, 253, 312, 323, 326, 350, 430, 441, 470, 479, 487, 503, 586, 632], "highest_polar_longitudinal_frequency_cm-1": 676}, "ground_state": {"method": "r²SCAN+U", "program": "dft", "energy_above_hull_meV_per_atom": 52, "magnetic_order": "antiferromagnetic"}, "notes_on_the_results": {"notes": ["Of the 6.64 that the ions add to the mean permittivity, 1.94 comes from the vibration at 355 cm⁻¹ (kinetic energy 67% O, 17% Ca and 16% Sn), 1.09 from that at 276 cm⁻¹ (52% Mn, 28% O and 17% Ca) and 0.90 from that at 240 cm⁻¹ (43% Mn, 31% O and 17% Ca). The lowest vibration that adds 0.1 or more is at 162 cm⁻¹ (78% Mn and 19% Sn), and adds 0.24. The polar vibrations' mean frequency, weighted by what each adds and taken over inverse squares, is 287 cm⁻¹.", "The lowest optical vibration's kinetic energy is 81% Mn and 14% Sn, and the highest one's 100% O.", "Where the gap without exact exchange is narrow or closed, as it is here, HSE06's electronic permittivity can be far off.", "The structure's symmetry forbids piezoelectricity.", "For comparison, the crystal was relaxed again and calculated wholly in PBEsol, with a U of 3.9 eV on Mn. Its volume there is 0.2% smaller. Its gap on the k-mesh is then 0.90 eV. That gives a mean electronic permittivity of 3.96 and a static one of 10.8, with the lowest vibration at 99 cm⁻¹. That relaxation, and any run in PBEsol with phonons or Berry phases, count in this record's times, but not in its values."]}, "run_times": {"this_property": ["r²SCAN+U finite-difference Γ-point phonons with their ground state (28 atoms, 72 k-points, spin-polarised): 6.9 min on 16 vCPUs (AMD EPYC).", "r²SCAN+U single point with Berry-phase polarisation, 16 runs (28 atoms, 144 k-points, spin-polarised): 24 to 84 s each on 16 vCPUs (AMD EPYC), summing to 18 min.", "HSE06 single point (28 atoms, 24 k-points, spin-polarised): 47 s on 16 vCPUs (AMD EPYC).", "HSE06 DFPT permittivity and Born charges with their ground state (28 atoms, 24 k-points, further k-points of its own for the field's response, spin-polarised): 9.0 min on 32 vCPUs (AMD EPYC).", "PBEsol+U single point (28 atoms, 24 k-points, spin-polarised): 16 s on 4 vCPUs (AMD EPYC).", "PBEsol+U single point, 2 runs (28 atoms, spin-polarised): 13 s (96 k-points) and 16 s (128 k-points) on 16 vCPUs (AMD EPYC).", "PBEsol+U relaxation (28 atoms, 75 k-points, spin-polarised, 6 steps): 18 s on 16 vCPUs (AMD EPYC).", "PBEsol+U single point with band energies, 2 runs (28 atoms, 96 k-points, spin-polarised): 16 s (bands at 15 k-points) and 40 s (bands at 94 k-points) on 16 vCPUs (AMD EPYC).", "PBEsol+U DFPT Γ-point phonons, permittivity and Born charges with their ground state (28 atoms, 72 k-points, further k-points of its own for the field's response, spin-polarised): 6.5 min on 16 vCPUs (AMD EPYC).", "Together these used 14 vCPU-hours."]}}